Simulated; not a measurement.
{"formula": "Rb3Hg2Br5Cl2", "space_group": "I4/mmm", "property": "Bader charges", "method": {"name": "r²SCAN+rVV10, with Bader's analysis of the density", "program": "our DFT code", "known_error": "In our tests on over 100 crystals, our DFT code's and VASP's mean charges of an element differed by 0.01 e in the median, and by about 0.3 e at most, in perchlorates, where our DFT code's match a calculation with all the electrons."}, "notes": ["A Bader charge is not an oxidation state: in a salt it's usually smaller, and in an alloy it also counts how the atoms share the space.", "Our own script averages the atoms' charges, and gives any maximum of the density on a bond between two like atoms of a non-metal or metalloid to those atoms.", "The values leave out spin–orbit coupling."], "caution": "The crystal's structure or ground state is in some doubt; see the notes after the results.", "values": {"mean_charges_e": {"Rb": 0.88, "Hg": 0.8, "Br": -0.57, "Cl": -0.69}, "mean_basin_volumes_Å3": {"Rb": 30.7, "Hg": 20.0, "Br": 36.4, "Cl": 39.7}}, "structure": {"cell": {"a": 5.535, "c": 26.81}, "sites": [["Rb", "2a", 0, 0, 0], ["Rb", "4e", 0, 0, 0.1799], ["Hg", "4e", 0, 0, 0.395], ["Br", "2b", 0, 0, 0.5], ["Br", "8g", 0, 0.5, 0.0968], ["Cl", "4e", 0, 0, 0.2989]], "relaxed_in": "r²SCAN+rVV10", "starting_structure": "a calculated one from the Alexandria database"}, "ground_state": {"method": "r²SCAN+rVV10", "program": "our DFT code", "energy_above_hull_meV_per_atom": 55, "magnetic_order": "none"}, "notes_on_the_results": {"notes": ["The basins leave out 4% of the cell, where the density is under 0.001 electrons per bohr³.", "The remaining notes are on the crystal's structure and ground state.", "In r²SCAN+rVV10, a gap as narrow as this crystal's is often half the real one, or less."]}, "run_times": {"this_property": ["Our DFT code, r²SCAN+rVV10 single point with Bader charges (12 atoms, 100 k-points): 43 s on 4 vCPUs (Intel Xeon)."]}}